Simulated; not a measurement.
{"formula": "MoO(HSO4)(SO4)", "space_group": "P2_1/c", "property": "one free layer's structure and bands, and the energy to peel it off the crystal", "method": {"name": "r²SCAN+U+rVV10 (U = 2.7 eV on Mo), with HSE06 for the gap that is marked so", "program": "dft", "known_error": "Layers with moments or a Hubbard U are all but untested against measurement, and in our tests of r²SCAN+rVV10 on others its exfoliation energies lay within the wide scatter of measurements for three crystals and 35% under the one measurement for a fourth, the gaps of 11 monolayers were on average a fifth narrower than tunnelling spectra give on a substrate (which itself narrows them), and the ionisation energies of three dichalcogenides were within 0.15 eV of the usual values on a substrate, so that with the narrow gaps their affinities came out 0.4 to 0.6 eV too large, while wide-gap BN's ionisation energy was 1.5 eV too small. Those tests were all without HSE06."}, "notes": ["X lies along the layer's a, and Y along its b.", "The layer's gap and levels depend on the Hubbard U, and on the program: in our tests on three such layers, two programs' gaps differed by 0.03 to 0.5 eV.", "The layer's values leave out spin–orbit coupling.", "The free layer keeps the order of spins that it has within the crystal, and no other was tried.", "The shortest contact between the crystal's layers is O–O.", "The layer was relaxed with about 14 Å of vacuum between its images, keeping its symmetry, and wasn't tested for distortions or unstable vibrations. Its cell is converged to about 0.3% by its stress, with any steps made between relaxations in fixed cells.", "The space group and the ground state are the bulk crystal's, as are the sizes of the errors in the later notes, though their warnings about the method hold for the layer too.", "The remaining notes are on the crystal's structure and ground state.", "r²SCAN+U+rVV10 can choose the wrong magnetic order, or give one to a crystal that really has none.", "A U can give moments to a compound with one d electron that really has none, as it does the metal SrVO₃, and VO₂, whose ions really pair."], "caution": "Some of these results are doubtful; see the notes after them.", "structure": {"free_layer": {"layer_group_in_its_standard_setting": "p2_1/b11", "cell": {"a": 8.489, "b": 8.648, "gamma": 90.0}, "columns": ["element", "x", "y", "height_Å", "moment_within_its_sphere_μB"], "atoms": [["Mo", 0.016, 0.6776, -2.114, 0.42], ["Mo", 0.484, 0.1776, -2.114, -0.42], ["Mo", 0.516, 0.8224, 2.114, 0.42], ["Mo", 0.984, 0.3224, 2.114, -0.42], ["H", 0.5193, 0.6583, -1.905, 0.0], ["H", 0.9807, 0.1583, -1.905, 0.0], ["H", 0.0193, 0.8417, 1.905, 0.0], ["H", 0.4807, 0.3417, 1.905, 0.0], ["S", 0.6838, 0.5003, -2.795, 0.0], ["S", 0.8162, 0.0003, -2.795, 0.0], ["S", 0.1729, 0.3549, -1.055, 0.0], ["S", 0.3271, 0.8549, -1.055, 0.0], ["S", 0.6729, 0.1451, 1.055, 0.0], ["S", 0.8271, 0.6451, 1.055, 0.0], ["S", 0.1838, 0.9997, 2.795, 0.0], ["S", 0.3162, 0.4997, 2.795, 0.0], ["O", 0.6475, 0.5703, -4.036, 0.0], ["O", 0.8525, 0.0703, -4.036, 0.0], ["O", 0.1149, 0.6612, -3.519, -0.11], ["O", 0.3851, 0.1612, -3.519, 0.11], ["O", 0.6499, 0.3306, -2.742, -0.01], ["O", 0.8501, 0.8306, -2.742, 0.01], ["O", 0.6463, 0.0073, -2.39, -0.01], ["O", 0.8537, 0.5073, -2.39, 0.01], ["O", 0.0946, 0.2853, -2.194, 0.0], ["O", 0.4054, 0.7853, -2.194, 0.0], ["O", 0.5944, 0.5714, -1.619, 0.0], ["O", 0.9056, 0.0714, -1.619, 0.0], ["O", 0.1515, 0.8456, -1.236, 0.02], ["O", 0.3485, 0.3456, -1.236, -0.02], ["O", 0.1411, 0.5263, -0.968, 0.01], ["O", 0.3589, 0.0263, -0.968, -0.01], ["O", 0.6271, 0.2145, -0.218, 0.0], ["O", 0.8729, 0.7145, -0.218, 0.0], ["O", 0.1271, 0.2855, 0.218, 0.0], ["O", 0.3729, 0.7855, 0.218, 0.0], ["O", 0.6411, 0.9737, 0.968, 0.01], ["O", 0.8589, 0.4737, 0.968, -0.01], ["O", 0.6515, 0.6544, 1.236, 0.02], ["O", 0.8485, 0.1544, 1.236, -0.02], ["O", 0.0944, 0.9286, 1.619, 0.0], ["O", 0.4056, 0.4286, 1.619, 0.0], ["O", 0.5946, 0.2147, 2.194, 0.0], ["O", 0.9054, 0.7147, 2.194, 0.0], ["O", 0.1463, 0.4927, 2.39, -0.01], ["O", 0.3537, 0.9927, 2.39, 0.01], ["O", 0.1499, 0.1694, 2.742, -0.01], ["O", 0.3501, 0.6694, 2.742, 0.01], ["O", 0.6149, 0.8388, 3.519, -0.11], ["O", 0.8851, 0.3388, 3.519, 0.11], ["O", 0.1475, 0.9297, 4.036, 0.0], ["O", 0.3525, 0.4297, 4.036, 0.0]], "relaxed_in": "r²SCAN+U+rVV10 (U = 2.7 eV on Mo)"}, "bulk_crystal": {"cell": {"a": 8.194, "b": 8.581, "c": 8.781, "beta": 91.48}, "sites": [["Mo", "4e", 0.253, 0.0113, 0.1735], ["H", "4e", 0.2502, 0.5114, 0.1564], ["S", "4e", 0.1688, 0.6848, 0.9925], ["S", "4e", 0.3601, 0.1721, 0.8528], ["O", "4e", 0.0092, 0.6645, 0.0487], ["O", "4e", 0.0719, 0.0906, 0.1493], ["O", "4e", 0.1831, 0.6527, 0.8267], ["O", "4e", 0.2154, 0.0996, 0.7859], ["O", "4e", 0.2353, 0.6533, 0.5068], ["O", "4e", 0.2957, 0.5818, 0.0736], ["O", "4e", 0.3497, 0.1538, 0.3387], ["O", "4e", 0.3751, 0.1458, 0.0224], ["O", "4e", 0.4899, 0.6158, 0.7155]], "relaxed_in": "r²SCAN+U+rVV10 (U = 2.7 eV on Mo)", "starting_structure": "a calculated one from the Open Quantum Materials Database"}}, "values": {"exfoliation_energy_meV_per_Å2": 19.4, "exfoliation_energy_meV_per_atom": 28, "layer_band_gap_eV": 3.27, "layer_gap_is_direct": null, "layer_least_direct_gap_eV": 3.29, "layer_least_direct_gap_at": "Γ", "layer_band_gap_hse06_eV": 3.46, "layer_ionisation_energy_eV": 8.7, "layer_electron_affinity_eV": 5.43, "layer_magnetic_order": "antiferromagnetic", "layer_thickness_between_outermost_nuclei_Å": 8.07, "layer_strain_when_freed_percent": {"least": -1.5, "greatest": -1.1}, "layer_spacing_in_the_crystal_Å": 8.19, "shortest_contact_between_layers_Å": 2.8}, "ground_state": {"method": "r²SCAN+U+rVV10", "program": "dft", "energy_above_hull_meV_per_atom": 0, "magnetic_order": "antiferromagnetic", "kind_of_order_is_decided_in_this_method": false}, "notes_on_the_results": {"notes": ["The layer's gap comes out indirect, with its valence top at Y and its conduction bottom at Γ, but by under 0.1 eV, too little for the method to settle.", "In HSE06, by the DFT code, at the same positions and without spin–orbit coupling, the layer's gap is 3.46 eV. The crystal's gap in HSE06 is 3.47 eV.", "Its electrons with a Hubbard U keep the orbitals that they fill in the crystal.", "The remaining notes are on the crystal's structure and ground state.", "The magnetic order is undecided, since the lowest states are too close to rank with confidence.", "The gap depends on the order: in r²SCAN+U+rVV10 and on the same k-points, another state, with a net moment of 0.5 μB per formula unit, has a gap that is 0.25 eV narrower.", "The gap in r²SCAN+U+rVV10 may be too narrow, but a U on Mo or W can also open a gap in a crystal that is really a metal."]}, "run_times": {"this_property": ["r²SCAN+U+rVV10 single point, 9 runs (52 atoms, spin-polarised): from 37 s to 68 s (both of those: 36 k-points) on 16 vCPUs (AMD EPYC), summing to 8.3 min.", "r²SCAN+U+rVV10 relaxation in a fixed cell, 5 runs (52 atoms, spin-polarised): from 1.9 min (9 k-points, cell with vacuum, 9 steps) to 3.6 min (36 k-points, 11 steps) on 16 vCPUs (AMD EPYC), summing to 12 min.", "r²SCAN+U+rVV10 single point with band energies, 2 runs (52 atoms, 9 k-points, spin-polarised, cell with vacuum): 2.6 min (bands at 22 k-points) and 3.2 min (bands at 27 k-points) on 16 vCPUs (AMD EPYC).", "HSE06 single point with band energies, 4 runs (52 atoms, spin-polarised): from 79 s (12 k-points, bands at 3 k-points) to 2.3 min (4 k-points, bands at 2 k-points, cell with vacuum) on 32 vCPUs (AMD EPYC), summing to 6.5 min.", "PBEsol+U single point, 4 runs (52 atoms, 4 k-points, spin-polarised): from 21 s to 83 s (cell with vacuum) on 4 vCPUs (AMD EPYC), summing to 3.0 min.", "PBEsol+U search for the lowest filling of the orbitals, 2 runs (52 atoms, 4 k-points, spin-polarised, light settings): 36 s and 2.3 min (cell with vacuum) on 4 vCPUs (AMD EPYC).", "Together these used 11 vCPU-hours."]}}